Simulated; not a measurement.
{"formula": "Cs3OCl", "space_group": "Pnma", "property": "effective masses", "method": {"name": "r²SCAN+rVV10 without spin–orbit coupling or phonons, as the bare bands' conductivity masses, averaged over each edge's carriers at 300 K", "program": "The DFT code and BoltzTraP2 26.3.1", "known_error": "We have no test on bands as narrow as its holes', whose masses depend strongly on the functional, and whose real carriers often hop as small polarons, while in our tests the electrons' masses of 12 semiconductors were 8% off HSE06's."}, "notes": ["A carrier's mass is the harmonic mean over directions.", "The distance to the next band is the least at one k-point, among the states within 0.1 eV of the edge.", "Values are capped at 50 mₑ. A heavier mass is only rough, and the interpolation's noise can make it far too light.", "Coordinates of k are in the reciprocal axes of the conventional cell.", "The remaining notes are on the crystal's structure and ground state.", "The gap in r²SCAN+rVV10 is typically 20 to 30% too narrow, by our tests."], "caution": "Some of these results are doubtful; see the notes after them.", "values": {"electron_mass_mₑ": 0.39, "electron_masses_by_direction_mₑ": {"along b": 0.37, "along c": 0.4, "along a": 0.4}, "electron_density_of_states_mass_mₑ": 0.38, "effective_density_of_conduction_states_at_300_K_per_cm3": 5.9e+18, "conduction_bottom_at": "Γ", "distance_to_the_next_conduction_band_eV": 0.19, "hole_mass_mₑ": 10, "hole_masses_by_direction_mₑ": {"along b": 4.1, "along c": 36, "along a": "over 50"}, "hole_density_of_states_mass_mₑ": 18, "effective_density_of_valence_states_at_300_K_per_cm3": 1.8e+21, "valence_top_at": "zone-boundary point k = (0.5, 0.5, 0.5)", "distance_to_the_next_valence_band_eV": 0.0}, "structure": {"cell": {"a": 9.389, "b": 4.379, "c": 16.178}, "sites": [["Cs", "4c", 0.0301, 0.25, 0.1006], ["Cs", "4c", 0.1714, 0.25, 0.5007], ["Cs", "4c", 0.2875, 0.25, 0.7894], ["O", "4c", 0.1639, 0.25, 0.9377], ["Cl", "4c", 0.4237, 0.25, 0.1708]], "relaxed_in": "r²SCAN+rVV10", "starting_structure": "a measured one from the Crystallography Open Database"}, "ground_state": {"method": "r²SCAN+rVV10", "program": "dft", "energy_above_hull_meV_per_atom": 0, "magnetic_order": "none"}, "notes_on_the_results": {"notes": ["The valence band comes within 0.02 eV of its top at Γ too.", "Holes, whose edge lies at the zone-boundary point k = (0.5, 0.5, 0.5): 4.10 mₑ along b, 35.6 along c and 53 along a, with a harmonic mean of 10.3. Their band comes within 0.02 eV of that edge at Γ, where the gap counts as direct. Their density-of-states mass, with all bands and valleys, is 17.5 mₑ. Four bands meet at the edge.", "HSE06 puts a band edge in another valley, so the masses may differ from these.", "The remaining notes are on the crystal's structure and ground state.", "Learned potentials relaxed some other structures of this formula and put them higher, and DFT didn't calculate them, so one may still be lower."]}, "run_times": {"this_property": ["r²SCAN+rVV10 single point with band energies, 6 runs (20 atoms, 16 k-points): from 13 s (bands at 24 k-points) to 68 s (bands at 320 k-points) on 16 vCPUs (AMD EPYC), summing to 3.5 min.", "r²SCAN+rVV10 single point with band energies (20 atoms, 16 k-points, bands at 1 k-point): 11 s on 4 vCPUs (AMD EPYC).", "BoltzTraP2, band interpolation and Boltzmann transport (20 atoms, 16 bands, 300 irreducible k-points): 11 s on 4 vCPUs (AMD EPYC).", "Together these used 57 vCPU-minutes."]}}